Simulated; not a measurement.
{"step": "(CH3)2NNH2* → CH3N(CH2)NH2* + H*", "covered_by": "CH2CHCHCH2*, 2 in the cell, or 1.8 a nm²", "face": "Mo(110)", "about": "Part of a network of reactions for the thermal atomic layer deposition of Mo on itself. The slab was cut from the crystal at rev-vdW-DF2's lattice (a = 3.149 Å), and is 6.7 Å thick, with its lowest 50% of atoms held. In rev-vdW-DF2's tests of this slab with Cl, CO and an adatom, a finer k-mesh than the energies' moved an energy of adsorption by up to 0.03 eV (1.5%), a wider cell (where the site was the same) by 0.02 eV (0.8%), and more held layers by 0.02 eV (0.9%), where the percentages are of those energies' mean size. ", "method": "Plane-wave PAW DFT in our DFT code. rev-vdW-DF2 made the structures and vibrations, from starts that learned potentials proposed, and r²SCAN+rVV10, optB88-vdW and RPBE are single points on those structures. optB88-vdW is close kin to rev-vdW-DF2, so their agreement shows little. RPBE has no dispersion, so it binds large fragments too weakly, to the slab and to each other. A star marks what is adsorbed. Energies are electronic, with no zero-point energy unless they say so. PET-MAD ran with D3 dispersion. The slab is Mo64, with its lowest 32 atoms held, in a cell of 1.12 nm² by 25 Å, with a dipole correction. Its k-mesh is 2×2 shifted for structures and 3×3 for energies, which are extrapolated from a Gaussian smearing of 0.2 eV. Each energy had a search for lower electronic states. rev-vdW-DF2's also tested for a magnet, and the other methods have spin only where it found one. In a bond or a structure the slab's atoms are marked (s) and the layer's (l), and z is from the slab's highest atom under the layer alone. Atoms count as bonded within 1.22 times the sum of their covalent radii plus 0.1 Å, and hollows of different stacking aren't told apart. Wavenumbers are with the slab held still, so by the reduced mass the stretch of a bond to one of its atoms is too low, by up to about half where that atom is much the lighter. The layer is held still too, so the stretch of a heavy atom's bond to one of its light atoms can be several times too low. The layer's copies are spectators, and whatever the equation names is added to them. Every structure has that same count, which stay whole on the slab but are arranged anew, and its energy is taken against the layer alone, as its own search arranged it, which needn't be the lowest way. What is added can squeeze the spectators into the rest of a small cell, which can cost more than on a wide face at this coverage. Only a metal atom that is added, bare or in a complex, may bond to spectators, and not if one of its ligands is their like. Any other bond to one counts as another species, and so as another step. Whether such a layer would form, or last at a process's temperature, isn't tested here. Each reactant and product is at its lowest found, in a cell of its own with the whole layer.", "the_layer_alone_in_rev-vdW-DF2": {"copies_by_their_bonds": {"C to 2 Mo (×4); H to 1 Mo": 1, "C to 1 Mo; C to 2 Mo (×2); C to 3 Mo; H to 1 Mo (×2)": 1}}, "search": "The learned potential PET-MAD began 18 scans and 40 guesses with the bonds half made, tried tops in 64 further arrangements of the spectators, and refined the lowest. DFT tried 4 of its lowest paths, and a lower one may exist. Moves between sites, of the spectators too, are taken to be faster than the step.", "known_errors": ["Against 15 barriers of small molecules on Ru, Rh, Ir and NiAl, derived from measurements (three are those of functionals that match molecular beams, one of them RPBE), the mean absolute error was 0.41 eV (46% of the mean size) in rev-vdW-DF2, 0.50 (55%) in r²SCAN+rVV10, 0.35 (39%) in optB88-vdW and 0.16 (18%) in RPBE. On average rev-vdW-DF2 put the 7 from the gas 0.56 eV (77%) too low, the 5 splittings on the surface 0.29 eV (31%) too low and the 3 recombinations 0.28 eV (22%) too high. In rev-vdW-DF2, 29 differences between them of over 0.2 eV (0.87 on average) were 58% off, and 86% had the right sign. So rev-vdW-DF2 missed our pass mark (0.2 eV and 25%, with differences under 50% off and 85% right in sign). RPBE met it. Trends between faces are barely tested. No measured case had a halogen, a precursor or a large ligand, or was on Mo or a silicide.", "That check is of clean faces. Among spectators only two values were checked, water's binding among O on Ru and CO's barrier to burning among O on Rh (with 0.44 of a layer, against the measured 0.5), and the mean absolute error was 0.18 eV (20% of the mean size) in rev-vdW-DF2, 0.33 (37%) in r²SCAN+rVV10, 0.18 (21%) in optB88-vdW and 0.27 (30%) in RPBE. These are too few for a pass.", "A lower arrangement may exist. A fragment that is no step's reactant has seldom had such a start.", "Of 161 random states and tops on covered faces, a search twice as long from another seed found one lower by over 0.1 eV for 29 (18%), by 1.12 eV at most, and only a higher one for 25. It found one for 1 of the 2 that had none.", "In 14 random cases with no spin in the narrower cells, VASP's r²SCAN+rVV10 gave the saddles' heights over their two ends within 0.008 eV of this program's on average (1.0% of their mean size), and 0.04 eV at worst."], "outcome": "The top is a saddle that was converged on DFT's forces, with a negative curvature along its mode. DFT relaxations from its two sides gave the structures before and after it. Those could stop at 0.05 eV/Å, so either may be a shelf and no true minimum.", "top_above_the_reactants_eV": {"covered": {"rev-vdW-DF2": 0.35, "r²SCAN+rVV10": 0.38}, "clean": {"rev-vdW-DF2": 0.5, "r²SCAN+rVV10": 0.52, "optB88-vdW": 0.58, "RPBE": 0.63}}, "top_above_the_free_molecule_eV": {"covered": {"rev-vdW-DF2": -1.02, "r²SCAN+rVV10": -1.16, "optB88-vdW": -1.02, "RPBE": 0.38, "range": "1.54 eV, 172% of their mean size (0.14 eV without RPBE)", "signs": "differ, but only by RPBE's"}, "clean": {"rev-vdW-DF2": -1.28, "r²SCAN+rVV10": -1.46, "optB88-vdW": -1.22, "RPBE": 0.02}}, "rise_of_the_top_from_the_clean_face_eV": {"rev-vdW-DF2": 0.26, "r²SCAN+rVV10": 0.3, "optB88-vdW": 0.21, "RPBE": 0.36, "range": "0.15 eV, 53% of their mean size (0.09 eV without RPBE)", "signs": "agree"}, "rates": {"about": "By transition-state theory, at kT/h over the highest in free energy of the top and the two sides, with no tunnelling, diffusion or count of equivalent paths. Where two fragments meet, a constant is per site, and is to be multiplied by both coverages. The adsorbate's atoms vibrate harmonically on a rigid slab, with imaginary modes and those under 50 cm⁻¹ raised to that, which understates the entropy of what is loosely bound. They leave out the layer's own vibrations and the entropy of its arrangements. The products apart have no energy here, so no rise to them is counted.", "°C": [200, 300, 400], "forward": {"rev-vdW-DF2_zero_point_change_to_the_top_eV": -0.16, "rev-vdW-DF2_prefactor_over_the_top_at_300_°C_per_s": "2.6e+12", "log10_rate_constant_per_s": {"rev-vdW-DF2": [10.4, 10.8, 11.1], "r²SCAN+rVV10": [10.1, 10.5, 10.8], "optB88-vdW": [9.6, 10.1, 10.5], "RPBE": [9.0, 9.6, 10.1], "range": [1.4, 1.2, 1.0], "range_without_RPBE": [0.8, 0.7, 0.6]}}, "from_the_gas": {"about": "Of an ideal gas that is trapped at every collision, and then either leaves or takes this step, on 15 sites a nm². It assumes a free way to where the path begins, which may be a ready hole in the layer, so the real chance may be orders of magnitude lower.", "collisions_per_site_and_s_at_10_Pa": [10000.0, 9500.0, 8700.0], "log10_chance_per_collision_if_the_way_in_is_free": {"rev-vdW-DF2": [0.0, 0.0, 0.0], "r²SCAN+rVV10": [0.0, 0.0, 0.0], "optB88-vdW": [0.0, 0.0, 0.0], "RPBE": [-8.7, -8.0, -7.6], "range": [8.7, 8.0, 7.6], "range_without_RPBE": [0.0, 0.0, 0.0]}}}, "in_rev-vdW-DF2": {"apart": {"(CH3)2NNH2*": "N to 1 Mo (×2)", "H*": "H to 3 Mo"}, "along_the_path": {"before": {"eV_against_the_top_on_the_structures_mesh": -0.44, "parting_C6–H9_Å": 1.1, "bonded": "N to 1 Mo (×2)"}, "top": {"eV_against_the_top_on_the_structures_mesh": 0.0, "parting_C6–H9_Å": 1.42, "bonded": "N to 1 Mo (×2); C to 1 Mo; H to 1 Mo"}, "after": {"eV_against_the_top_on_the_structures_mesh": -0.87, "parting_C6–H9_Å": 2.39, "bonded": "N to 1 Mo (×2); C to 1 Mo; H to 3 Mo"}}, "at_the_top": {"bonds_to_the_slab_Å": {"N5–Mo(s)": [2.35], "C6–Mo(s)": [2.44], "H9–Mo(s)": [1.86], "N10–Mo(s)": [2.29]}, "own_bonds_Å": {"C1–N5": 1.48, "N5–C6": 1.47, "N5–N10": 1.46}, "bader_charge_e": -0.35, "bader_charges_e": {"C1": 0.29, "N5": -0.7, "C6": 0.08, "N10": -0.73}, "work_function_eV": {"the_layer_alone": 3.86, "with_it": 3.07}, "wavenumbers_cm-1": "1069i 118 119 156 195 263 287 322 434 465 491 567 680 749 783 924 1003 1037 1079 1110 1137 1192 1270 1368 1385 1413 1432 1520 1630 2847 2889 2964 2984 3031 3174 3268", "to_the_nearest_spectators_Å": ["H9–H(l) 2.44", "H3–H(l) 2.54"], "structure_Å": "C1 0.00 0.00 3.29; H2 -0.11 1.09 3.17; H3 -1.00 -0.46 3.27; H4 0.51 -0.24 4.24; N5 0.76 -0.53 2.14; C6 0.94 -1.99 2.21; H7 -0.05 -2.46 2.29; H8 1.54 -2.28 3.10; H9 2.02 -2.20 1.32; N10 2.10 0.07 2.08; H11 1.98 1.08 2.23; H12 2.70 -0.31 2.84; Mo(s) 0.00 -0.08 -0.03; Mo(s) 0.96 -2.71 -0.12; Mo(s) 2.84 -0.14 -0.08; H(l) 4.08 -3.25 2.10; H(l) -3.13 0.12 2.02"}}, "doubts": ["The barrier to getting through the layer from the gas has no estimate here, and may be what limits this step."], "run_times": ["a search for a fragment's layers with the learned potential PET-MAD (114 atoms): 840 s on 16 vCPUs (AMD EPYC).", "anneals by molecular dynamics, and relaxations with a learned potential, and not DFT (84 atoms): 120 s on one shared H100.", "relaxations with a learned potential, and not DFT (84 atoms): 2 s on one shared H100.", "rev-vdW-DF2 relaxation of a slab in our DFT code, 5 runs (84 atoms): 75 to 110 s each on 16 vCPUs (AMD EPYC, Intel Xeon).", "rev-vdW-DF2 single point on a slab in our DFT code, with a search for lower electronic states, 3 runs (84 to 96 atoms): 36 to 299 s each on 16 vCPUs (AMD EPYC).", "a search for a fragment's poses with the learned potential PET-MAD (76 atoms): 251 s on 16 vCPUs (AMD EPYC).", "a search for a step's saddles with the learned potential PET-MAD, 2 runs (76 to 96 atoms): 519 to 1,117 s each on 16 vCPUs (AMD EPYC).", "a search for a fragment's poses among spectators with the learned potential PET-MAD (96 atoms): 305 s on 16 vCPUs (AMD EPYC).", "rev-vdW-DF2 search for a saddle and its ends in our DFT code, with the learned potential PET-MAD choosing the steps, 2 runs (96 atoms): 1,023 to 1,100 s each on 16 vCPUs (AMD EPYC, Intel Xeon).", "r²SCAN+rVV10 single point on a slab in our DFT code, with a search for lower electronic states, 2 runs (84 to 96 atoms): 189 to 217 s each on 16 vCPUs (AMD EPYC).", "optB88-vdW single point on a slab in our DFT code, with a search for lower electronic states, 2 runs (84 to 96 atoms): 76 to 94 s each on 16 vCPUs (AMD EPYC).", "RPBE single point on a slab in our DFT code, with a search for lower electronic states, 2 runs (84 to 96 atoms): 46 to 63 s each on 16 vCPUs (AMD EPYC).", "rev-vdW-DF2 force constants of an adsorbate by finite differences in our DFT code, 2 runs (96 atoms): 571 to 707 s each on 16 vCPUs (AMD EPYC)."]}